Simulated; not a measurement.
{"material": "amorphous SnO₂ on Ge", "family": "amorphous insulators on silicon, germanium and other cubic channels", "design": {"channel": "Ge", "host": "Sn", "guest": null, "share": 0.2, "nitrogen": 0}, "what": "one periodic stack of amorphous SnO₂ and Ge(001), with two interfaces", "formula": "Sn45Ge88O106", "method": "A stack is periodic, with two abrupt interfaces on Ge(001), and has no native oxide, interlayer, hydrogen or fixed charge. The insulator has just enough extra anions to take the electrons of the faces' cut bonds. The insulator was melted and quenched between the faces by the learned potential PET-MAD, with every mass set to 25 u, under restraints that keep the channel whole, its back bonds free of anions, the anions apart and the film unpolarised. Then r²SCAN relaxed it for up to about eight steps at one k-point, with the channel's inner planes held, and lined up the two sides by the potentials at their atoms. The insulator's edges are medians over 6 cells of the glass alone, which PET-MAD quenched and r²SCAN relaxed. They are from PBE0 with 1/ε∞ of exact exchange, in one snapshot of PET-MAD's zero-point and 300 K vibrations. The channel's edges are HSE06's at r²SCAN's lattice, with the valence edge raised as spin–orbit coupling raises r²SCAN's. The code is our DFT code, but for the channel's lattice and spin–orbit shift and the glass's ε∞, which are VASP's.", "check_against_measurements": {"summary": "This method failed its check, against internal photoemission from one group on 12 channels and photoemission from seven groups on silicon. Between channels, a change in the insulator's conduction edge over the channel's valence edge was 0.68 eV off (root mean square), where 0.5 was allowed and predicting no change gives 0.70. A change of insulator was 0.69 eV off for electrons, against 0.64, and 0.87 for holes, against 0.92. Without silica, both were about twice as far off as predicting no change. Against internal photoemission, the conduction edges of insulators other than silica lay 0.5 eV too low on silicon, on average, and 0.5 eV too high on germanium. Barriers for holes were 0.7 eV too high on average, and Al₂O₃'s and HfO₂'s on silicon 0.9 to 2.3 eV too high. Nine of the alloy channels weren't compared, SiGe among them. The channel's gap, which the barrier for electrons subtracts, is unchecked, as are the density, the permittivity and the bonds.", "properties": {}}, "caveats": ["The potential feels no long-range field, and it sets where the ions near the interface end up, and so the interface's dipole. Melting eight pairs again in r²SCAN moved their mean barriers by up to 0.7 eV, and the standard errors leave that out.", "A stack has a gap if r²SCAN gives it over 0.3 eV at its one k-point. The others are averaged in, and the mean is unsound if they are the majority.", "By our own rule, a cell is partly crystallised if its cations' strongest Bragg peak is over half a perfect crystal's. Glassy ones have 0.15 to 0.4 of it, and some lie between.", "The hybrid's gaps of these glasses can miss those of real films by about 2 eV either way. Silica's is 9.9 eV against a measured 8.9 (Afanas'ev and Stesmans, 2000)."], "this_stack": {"electron_barrier_ev": -0.965, "hole_barrier_ev": 3.236, "r2scan_gap_at_one_k_point_ev": 0.384}, "mean_of_all_stacks": {"electron_barrier_ev": null, "hole_barrier_ev": null, "percent_with_a_gap": 40.0}, "partly_crystallised": false, "strongest_bragg_peak_of_the_cations": 0.208, "mean_atom_of_the_channel_faces": {"bonds_to_insulator_anions": 2.25, "bonds_to_insulator_cations": 0.125, "bonds_along_the_face": 0.0, "share_with_under_four_bonds": 0.062}, "largest_force_left_ev_angstrom": 0.261, "quench_ps": 14.7, "structure_from_learned_potential": {"lattice_angstrom": [[11.361, 0.0, 0.0], [0.0, 11.361, 0.0], [0.0, 0.0, 32.071]], "sites_fractional": [["Ge", 0.0381, 0.0164, 0.4793], ["Ge", 0.2718, 0.2781, 0.4399], ["Ge", 0.9783, 0.4687, 0.4549], ["Ge", 0.2951, 0.7534, 0.4628], ["Ge", 0.4678, 0.0008, 0.445], ["Ge", 0.7305, 0.226, 0.4395], ["Ge", 0.4877, 0.4753, 0.4424], ["Ge", 0.7589, 0.779, 0.4434], ["Ge", 0.1175, 0.3817, 0.3989], ["Ge", 0.3673, 0.1298, 0.3952], ["Ge", 0.1285, 0.8656, 0.406], ["Ge", 0.3693, 0.6272, 0.4016], ["Ge", 0.6232, 0.3694, 0.3952], ["Ge", 0.8961, 0.1135, 0.4059], ["Ge", 0.6186, 0.8915, 0.4007], ["Ge", 0.8722, 0.6197, 0.4017], ["Ge", 0.9989, 0.2476, 0.356], ["Ge", 0.241, 0.995, 0.356], ["Ge", 0.9984, 0.7502, 0.3572], ["Ge", 0.2476, 0.5022, 0.3553], ["Ge", 0.4979, 0.247, 0.3525], ["Ge", 0.7556, 0.008, 0.3567], ["Ge", 0.5013, 0.752, 0.3571], ["Ge", 0.7496, 0.5005, 0.3548], ["Ge", 0.125, 0.125, 0.31], ["Ge", 0.375, 0.375, 0.31], ["Ge", 0.125, 0.625, 0.31], ["Ge", 0.375, 0.875, 0.31], ["Ge", 0.625, 0.125, 0.31], ["Ge", 0.875, 0.375, 0.31], ["Ge", 0.625, 0.625, 0.31], ["Ge", 0.875, 0.875, 0.31], ["Ge", 0.0, 0.0, 0.2657], ["Ge", 0.25, 0.25, 0.2657], ["Ge", 0.0, 0.5, 0.2657], ["Ge", 0.25, 0.75, 0.2657], ["Ge", 0.5, 0.0, 0.2657], ["Ge", 0.75, 0.25, 0.2657], ["Ge", 0.5, 0.5, 0.2657], ["Ge", 0.75, 0.75, 0.2657], ["Ge", 0.125, 0.375, 0.2214], ["Ge", 0.375, 0.125, 0.2214], ["Ge", 0.125, 0.875, 0.2214], ["Ge", 0.375, 0.625, 0.2214], ["Ge", 0.625, 0.375, 0.2214], ["Ge", 0.875, 0.125, 0.2214], ["Ge", 0.625, 0.875, 0.2214], ["Ge", 0.875, 0.625, 0.2214], ["Ge", 0.0, 0.25, 0.1771], ["Ge", 0.25, 0.0, 0.1771], ["Ge", 0.0, 0.75, 0.1771], ["Ge", 0.25, 0.5, 0.1771], ["Ge", 0.5, 0.25, 0.1771], ["Ge", 0.75, 0.0, 0.1771], ["Ge", 0.5, 0.75, 0.1771], ["Ge", 0.75, 0.5, 0.1771], ["Ge", 0.125, 0.125, 0.1328], ["Ge", 0.375, 0.375, 0.1328], ["Ge", 0.125, 0.625, 0.1328], ["Ge", 0.375, 0.875, 0.1328], ["Ge", 0.625, 0.125, 0.1328], ["Ge", 0.875, 0.375, 0.1328], ["Ge", 0.625, 0.625, 0.1328], ["Ge", 0.875, 0.875, 0.1328], ["Ge", 0.9999, 0.9992, 0.0874], ["Ge", 0.2568, 0.2495, 0.0882], ["Ge", 0.0059, 0.4963, 0.0882], ["Ge", 0.2576, 0.7499, 0.0873], ["Ge", 0.4993, 0.0022, 0.087], ["Ge", 0.7488, 0.2533, 0.0862], ["Ge", 0.5042, 0.4942, 0.0861], ["Ge", 0.7559, 0.7487, 0.0898], ["Ge", 0.1414, 0.3803, 0.0441], ["Ge", 0.3908, 0.1427, 0.0417], ["Ge", 0.1421, 0.8882, 0.0456], ["Ge", 0.3923, 0.6317, 0.042], ["Ge", 0.6413, 0.387, 0.0384], ["Ge", 0.8763, 0.1265, 0.0429], ["Ge", 0.6372, 0.8784, 0.0476], ["Ge", 0.8932, 0.6361, 0.0473], ["Ge", 0.0295, 0.233, 0.0042], ["Ge", 0.2634, 0.0169, 0.0004], ["Ge", 0.0391, 0.7435, 0.0039], ["Ge", 0.2485, 0.5279, 0.9985], ["Ge", 0.5413, 0.2364, 0.9913], ["Ge", 0.7388, 0.0109, 0.9988], ["Ge", 0.556, 0.7309, 0.0012], ["Ge", 0.7813, 0.5263, 0.9967], ["Sn", 0.5824, 0.173, 0.5174], ["Sn", 0.1747, 0.6816, 0.7428], ["O", 0.1763, 0.7645, 0.501], ["Sn", 0.9177, 0.4007, 0.9275], ["O", 0.4798, 0.2001, 0.713], ["O", 0.3278, 0.2699, 0.6307], ["O", 0.988, 0.3318, 0.7089], ["O", 0.2161, 0.2013, 0.4832], ["Sn", 0.6929, 0.4739, 0.7588], ["Sn", 0.1037, 0.6055, 0.5294], ["Sn", 0.9857, 0.6679, 0.9101], ["O", 0.6657, 0.9118, 0.8681], ["O", 0.283, 0.7088, 0.7921], ["O", 0.107, 0.997, 0.7875], ["O", 0.4512, 0.5008, 0.645], ["O", 0.4378, 0.2268, 0.5514], ["O", 0.6243, 0.38, 0.5652], ["O", 0.2104, 0.5116, 0.6404], ["Sn", 0.1978, 0.3685, 0.5982], ["Sn", 0.5474, 0.6627, 0.5235], ["O", 0.2016, 0.8541, 0.7198], ["O", 0.602, 0.2762, 0.8508], ["Sn", 0.2933, 0.1162, 0.5319], ["Sn", 0.2517, 0.7667, 0.8534], ["O", 0.4901, 0.6666, 0.5799], ["O", 0.7029, 0.2972, 0.4906], ["O", 0.0682, 0.9161, 0.5932], ["Sn", 0.6026, 0.4483, 0.8715], ["O", 0.0469, 0.6367, 0.6952], ["Sn", 0.0127, 0.0604, 0.8348], ["Sn", 0.7837, 0.2528, 0.8539], ["Sn", 0.9228, 0.0027, 0.5821], ["O", 0.0888, 0.4381, 0.5543], ["Sn", 0.5055, 0.9365, 0.8357], ["Sn", 0.1005, 0.4592, 0.6875], ["O", 0.6669, 0.0792, 0.6874], ["O", 0.2616, 0.2794, 0.9054], ["O", 0.2119, 0.6796, 0.572], ["Sn", 0.6393, 0.7801, 0.7499], ["O", 0.1706, 0.1125, 0.8547], ["O", 0.8525, 0.3641, 0.5576], ["Sn", 0.1433, 0.1464, 0.9188], ["Sn", 0.4697, 0.3522, 0.598], ["O", 0.7709, 0.1284, 0.895], ["O", 0.9599, 0.3114, 0.8734], ["Sn", 0.8073, 0.9716, 0.7012], ["Sn", 0.0059, 0.4375, 0.8321], ["O", 0.3239, 0.9796, 0.5698], ["O", 0.327, 0.6546, 0.7076], ["O", 0.6672, 0.7654, 0.4919], ["O", 0.3312, 0.244, 0.8126], ["O", 0.3949, 0.6751, 0.4949], ["O", 0.322, 0.7798, 0.6298], ["O", 0.6665, 0.6308, 0.9825], ["Sn", 0.2414, 0.3679, 0.7787], ["O", 0.6321, 0.1133, 0.4588], ["O", 0.8974, 0.9273, 0.8365], ["O", 0.0767, 0.5067, 0.9062], ["Sn", 0.2635, 0.4666, 0.8917], ["O", 0.0676, 0.3391, 0.6394], ["O", 0.3416, 0.4541, 0.5732], ["O", 0.6958, 0.1281, 0.5613], ["O", 0.8899, 0.0288, 0.6478], ["O", 0.9213, 0.5856, 0.8503], ["O", 0.0009, 0.7906, 0.9538], ["Sn", 0.9689, 0.1984, 0.6596], ["Sn", 0.434, 0.2312, 0.884], ["O", 0.2811, 0.0462, 0.9423], ["O", 0.3867, 0.477, 0.7702], ["O", 0.5815, 0.4181, 0.7117], ["O", 0.8385, 0.3881, 0.8048], ["O", 0.1608, 0.9931, 0.5137], ["O", 0.03, 0.2744, 0.9495], ["O", 0.9982, 0.046, 0.8991], ["Sn", 0.9088, 0.2663, 0.7593], ["O", 0.3119, 0.5007, 0.95], ["O", 0.1296, 0.1132, 0.6734], ["O", 0.8376, 0.3795, 0.9835], ["O", 0.8613, 0.5351, 0.4866], ["O", 0.317, 0.921, 0.8301], ["O", 0.7357, 0.2919, 0.7443], ["Sn", 0.8263, 0.9654, 0.8961], ["O", 0.8279, 0.5405, 0.7291], ["O", 0.972, 0.3225, 0.4778], ["O", 0.4634, 0.0398, 0.7859], ["O", 0.1628, 0.219, 0.5639], ["O", 0.2781, 0.3533, 0.7118], ["O", 0.7837, 0.9289, 0.9551], ["Sn", 0.7368, 0.4551, 0.5201], ["O", 0.8739, 0.5674, 0.9454], ["O", 0.1474, 0.5031, 0.749], ["O", 0.801, 0.8883, 0.568], ["O", 0.625, 0.1062, 0.9824], ["Sn", 0.3076, 0.1821, 0.6858], ["O", 0.5786, 0.5141, 0.4882], ["O", 0.467, 0.8158, 0.8804], ["O", 0.2381, 0.1182, 0.742], ["O", 0.5871, 0.2627, 0.6315], ["Sn", 0.9175, 0.7528, 0.8244], ["O", 0.0718, 0.7554, 0.8607], ["O", 0.3486, 0.6138, 0.8598], ["O", 0.5014, 0.2751, 0.9408], ["O", 0.682, 0.9557, 0.753], ["O", 0.4512, 0.0568, 0.8811], ["Sn", 0.0938, 0.0033, 0.7236], ["O", 0.5003, 0.8507, 0.7168], ["O", 0.0654, 0.307, 0.7904], ["Sn", 0.6441, 0.2597, 0.6902], ["Sn", 0.2001, 0.8608, 0.5585], ["Sn", 0.8995, 0.7016, 0.725], ["Sn", 0.7468, 0.2645, 0.5949], ["O", 0.4489, 0.0657, 0.4971], ["Sn", 0.8252, 0.7511, 0.5314], ["Sn", 0.3493, 0.8358, 0.6847], ["O", 0.3803, 0.0138, 0.6832], ["O", 0.1063, 0.5447, 0.4724], ["Sn", 0.5266, 0.0293, 0.7252], ["O", 0.0212, 0.712, 0.7744], ["O", 0.1254, 0.1154, 0.986], ["Sn", 0.2793, 0.0763, 0.8018], ["O", 0.8018, 0.2762, 0.6553], ["O", 0.7563, 0.789, 0.6992], ["O", 0.9313, 0.1825, 0.5937], ["O", 0.1239, 0.6178, 0.9892], ["O", 0.7918, 0.7319, 0.7807], ["O", 0.5483, 0.8094, 0.9522], ["Sn", 0.4221, 0.4982, 0.7066], ["O", 0.5382, 0.7787, 0.804], ["O", 0.4289, 0.407, 0.8739], ["Sn", 0.0026, 0.2733, 0.5367], ["O", 0.83, 0.7682, 0.8895], ["O", 0.8766, 0.8314, 0.4765], ["O", 0.9551, 0.093, 0.5211], ["O", 0.3712, 0.8986, 0.9914], ["O", 0.7144, 0.6154, 0.549], ["O", 0.3537, 0.8959, 0.4571], ["O", 0.7589, 0.3932, 0.894], ["O", 0.8796, 0.1566, 0.8105], ["O", 0.9296, 0.1134, 0.7233], ["O", 0.3893, 0.3658, 0.4627], ["Sn", 0.4455, 0.6199, 0.802], ["Sn", 0.3874, 0.8995, 0.9292], ["O", 0.6041, 0.5178, 0.8136], ["Sn", 0.3444, 0.6145, 0.6084], ["O", 0.5603, 0.6182, 0.7452], ["O", 0.9564, 0.8845, 0.7196], ["O", 0.1843, 0.4552, 0.8338], ["Sn", 0.639, 0.7597, 0.9001], ["O", 0.596, 0.5974, 0.9], ["O", 0.2484, 0.8055, 0.9132], ["O", 0.9723, 0.6904, 0.5536]]}, "structure_after_r2scan": {"lattice_angstrom": [[11.361, 0.0, 0.0], [0.0, 11.361, 0.0], [0.0, 0.0, 32.071]], "sites_fractional": [["Ge", 0.0909, 0.0358, 0.4851], ["Ge", 0.2698, 0.2649, 0.4398], ["Ge", 0.9888, 0.4305, 0.4549], ["Ge", 0.3077, 0.748, 0.4595], ["Ge", 0.4567, 0.9919, 0.4427], ["Ge", 0.7408, 0.2084, 0.4387], ["Ge", 0.4879, 0.4615, 0.4411], ["Ge", 0.7534, 0.7826, 0.4423], ["Ge", 0.1158, 0.3672, 0.3964], ["Ge", 0.3664, 0.1263, 0.3929], ["Ge", 0.0797, 0.911, 0.4069], ["Ge", 0.3748, 0.6182, 0.4021], ["Ge", 0.6293, 0.3569, 0.3967], ["Ge", 0.9076, 0.0933, 0.4018], ["Ge", 0.613, 0.8899, 0.3993], ["Ge", 0.8557, 0.6377, 0.3951], ["Ge", 0.9932, 0.2405, 0.3535], ["Ge", 0.2335, 0.9915, 0.3553], ["Ge", 0.0046, 0.7546, 0.3561], ["Ge", 0.2461, 0.4997, 0.3557], ["Ge", 0.4979, 0.2467, 0.3519], ["Ge", 0.7515, 0.0057, 0.3552], ["Ge", 0.4991, 0.7467, 0.3563], ["Ge", 0.7465, 0.4941, 0.3548], ["Ge", 0.125, 0.125, 0.31], ["Ge", 0.375, 0.375, 0.31], ["Ge", 0.125, 0.625, 0.31], ["Ge", 0.375, 0.875, 0.31], ["Ge", 0.625, 0.125, 0.31], ["Ge", 0.875, 0.375, 0.31], ["Ge", 0.625, 0.625, 0.31], ["Ge", 0.875, 0.875, 0.31], ["Ge", 0.0, 0.0, 0.2657], ["Ge", 0.25, 0.25, 0.2657], ["Ge", 0.0, 0.5, 0.2657], ["Ge", 0.25, 0.75, 0.2657], ["Ge", 0.5, 0.0, 0.2657], ["Ge", 0.75, 0.25, 0.2657], ["Ge", 0.5, 0.5, 0.2657], ["Ge", 0.75, 0.75, 0.2657], ["Ge", 0.125, 0.375, 0.2214], ["Ge", 0.375, 0.125, 0.2214], ["Ge", 0.125, 0.875, 0.2214], ["Ge", 0.375, 0.625, 0.2214], ["Ge", 0.625, 0.375, 0.2214], ["Ge", 0.875, 0.125, 0.2214], ["Ge", 0.625, 0.875, 0.2214], ["Ge", 0.875, 0.625, 0.2214], ["Ge", 0.0, 0.25, 0.1771], ["Ge", 0.25, 0.0, 0.1771], ["Ge", 0.0, 0.75, 0.1771], ["Ge", 0.25, 0.5, 0.1771], ["Ge", 0.5, 0.25, 0.1771], ["Ge", 0.75, 0.0, 0.1771], ["Ge", 0.5, 0.75, 0.1771], ["Ge", 0.75, 0.5, 0.1771], ["Ge", 0.125, 0.125, 0.1328], ["Ge", 0.375, 0.375, 0.1328], ["Ge", 0.125, 0.625, 0.1328], ["Ge", 0.375, 0.875, 0.1328], ["Ge", 0.625, 0.125, 0.1328], ["Ge", 0.875, 0.375, 0.1328], ["Ge", 0.625, 0.625, 0.1328], ["Ge", 0.875, 0.875, 0.1328], ["Ge", 0.9943, 0.0036, 0.0882], ["Ge", 0.2544, 0.2516, 0.0869], ["Ge", 0.0043, 0.4984, 0.0886], ["Ge", 0.2543, 0.7521, 0.0883], ["Ge", 0.4989, 0.9997, 0.0872], ["Ge", 0.7523, 0.2458, 0.0868], ["Ge", 0.4988, 0.4941, 0.088], ["Ge", 0.7568, 0.7478, 0.0906], ["Ge", 0.1334, 0.382, 0.0421], ["Ge", 0.3809, 0.1313, 0.0408], ["Ge", 0.1315, 0.8884, 0.0478], ["Ge", 0.3813, 0.6261, 0.0433], ["Ge", 0.6245, 0.3687, 0.0437], ["Ge", 0.8728, 0.1206, 0.038], ["Ge", 0.6316, 0.8676, 0.0472], ["Ge", 0.8841, 0.6294, 0.0462], ["Ge", 0.0249, 0.2377, 0.0004], ["Ge", 0.25, 0.008, 0.9999], ["Ge", 0.0255, 0.7492, 0.0063], ["Ge", 0.2404, 0.5303, 0.9967], ["Ge", 0.5314, 0.2242, 0.9945], ["Ge", 0.7262, 0.997, 0.9967], ["Ge", 0.55, 0.71, 0.0045], ["Ge", 0.7532, 0.5034, 0.008], ["Sn", 0.5936, 0.1527, 0.5155], ["Sn", 0.1715, 0.6907, 0.7396], ["O", 0.1719, 0.7412, 0.4842], ["Sn", 0.9216, 0.4252, 0.9262], ["O", 0.4798, 0.2081, 0.7111], ["O", 0.3344, 0.2761, 0.6294], ["O", 0.9816, 0.339, 0.7078], ["O", 0.2245, 0.175, 0.4837], ["Sn", 0.7071, 0.4659, 0.7599], ["Sn", 0.1157, 0.61, 0.5236], ["Sn", 0.0535, 0.6842, 0.919], ["O", 0.6529, 0.9296, 0.8675], ["O", 0.2853, 0.7118, 0.7873], ["O", 0.1113, 0.9993, 0.7876], ["O", 0.4567, 0.5082, 0.6432], ["O", 0.4544, 0.2268, 0.5478], ["O", 0.6326, 0.388, 0.5651], ["O", 0.2119, 0.5227, 0.6374], ["Sn", 0.2043, 0.3759, 0.5987], ["Sn", 0.5561, 0.6625, 0.5227], ["O", 0.1999, 0.8602, 0.7156], ["O", 0.6111, 0.2867, 0.8525], ["Sn", 0.3111, 0.1155, 0.5377], ["Sn", 0.245, 0.7632, 0.847], ["O", 0.4977, 0.6657, 0.5791], ["O", 0.6991, 0.287, 0.4886], ["O", 0.0759, 0.911, 0.6004], ["Sn", 0.6139, 0.4655, 0.8701], ["O", 0.044, 0.6417, 0.6934], ["Sn", 0.015, 0.058, 0.8341], ["Sn", 0.792, 0.2639, 0.8552], ["Sn", 0.9363, 0.0038, 0.5852], ["O", 0.0972, 0.4415, 0.5535], ["Sn", 0.4959, 0.941, 0.8365], ["Sn", 0.1024, 0.4627, 0.6872], ["O", 0.6669, 0.0834, 0.6854], ["O", 0.2729, 0.281, 0.905], ["O", 0.228, 0.6901, 0.5646], ["Sn", 0.6401, 0.792, 0.7507], ["O", 0.1669, 0.1304, 0.8527], ["O", 0.8561, 0.3624, 0.5538], ["Sn", 0.1494, 0.1496, 0.917], ["Sn", 0.4763, 0.3549, 0.5963], ["O", 0.7799, 0.1354, 0.8952], ["O", 0.9623, 0.3308, 0.8724], ["Sn", 0.8083, 0.9776, 0.7015], ["Sn", 0.0219, 0.4484, 0.8306], ["O", 0.3422, 0.0024, 0.5834], ["O", 0.3293, 0.6688, 0.7021], ["O", 0.6692, 0.7736, 0.4918], ["O", 0.3356, 0.2574, 0.8046], ["O", 0.416, 0.7302, 0.4976], ["O", 0.3194, 0.7889, 0.6265], ["O", 0.6552, 0.6083, 0.9828], ["Sn", 0.2448, 0.376, 0.7735], ["O", 0.6489, 0.0927, 0.4587], ["O", 0.8959, 0.9295, 0.8334], ["O", 0.103, 0.5179, 0.8988], ["Sn", 0.275, 0.4688, 0.89], ["O", 0.0694, 0.3463, 0.6383], ["O", 0.3491, 0.4567, 0.571], ["O", 0.7076, 0.1265, 0.5606], ["O", 0.8884, 0.0351, 0.6474], ["O", 0.9157, 0.5788, 0.8408], ["O", 0.0031, 0.8155, 0.9571], ["Sn", 0.9698, 0.2068, 0.6609], ["Sn", 0.4512, 0.2433, 0.8861], ["O", 0.2707, 0.0162, 0.9401], ["O", 0.3886, 0.4874, 0.7632], ["O", 0.5968, 0.4286, 0.7094], ["O", 0.8301, 0.3856, 0.8034], ["O", 0.2002, 0.9723, 0.5211], ["O", 0.027, 0.2853, 0.9465], ["O", 0.0036, 0.0411, 0.8981], ["Sn", 0.9109, 0.268, 0.76], ["O", 0.3138, 0.507, 0.9497], ["O", 0.1274, 0.1166, 0.6724], ["O", 0.8354, 0.3962, 0.98], ["O", 0.8491, 0.4945, 0.4684], ["O", 0.3073, 0.9207, 0.831], ["O", 0.7387, 0.2861, 0.742], ["Sn", 0.8242, 0.9688, 0.8927], ["O", 0.8316, 0.5459, 0.7291], ["O", 0.987, 0.2921, 0.4809], ["O", 0.4562, 0.0297, 0.7819], ["O", 0.179, 0.2246, 0.5641], ["O", 0.2499, 0.3466, 0.7087], ["O", 0.7481, 0.9182, 0.9483], ["Sn", 0.7388, 0.4472, 0.5155], ["O", 0.9125, 0.5936, 0.9371], ["O", 0.1492, 0.5139, 0.747], ["O", 0.8172, 0.89, 0.5669], ["O", 0.6135, 0.0955, 0.9825], ["Sn", 0.3038, 0.1863, 0.6853], ["O", 0.5727, 0.5117, 0.4872], ["O", 0.457, 0.8363, 0.8856], ["O", 0.2425, 0.1135, 0.7414], ["O", 0.5905, 0.2623, 0.6292], ["Sn", 0.908, 0.7494, 0.828], ["O", 0.0684, 0.759, 0.8597], ["O", 0.3525, 0.62, 0.8561], ["O", 0.5058, 0.2744, 0.9438], ["O", 0.683, 0.9668, 0.7524], ["O", 0.423, 0.0905, 0.8613], ["Sn", 0.096, 0.0085, 0.7245], ["O", 0.5083, 0.8586, 0.7119], ["O", 0.0655, 0.3195, 0.7878], ["Sn", 0.6448, 0.2645, 0.6887], ["Sn", 0.2278, 0.8721, 0.576], ["Sn", 0.8998, 0.7084, 0.7265], ["Sn", 0.7506, 0.2679, 0.5936], ["O", 0.4546, 0.0457, 0.4975], ["Sn", 0.8328, 0.7578, 0.5285], ["Sn", 0.3515, 0.8453, 0.6835], ["O", 0.3823, 0.0211, 0.6799], ["O", 0.106, 0.5182, 0.4718], ["Sn", 0.5263, 0.0368, 0.7235], ["O", 0.0217, 0.723, 0.7743], ["O", 0.132, 0.1275, 0.9821], ["Sn", 0.2881, 0.0888, 0.8041], ["O", 0.8031, 0.2832, 0.6534], ["O", 0.7578, 0.7961, 0.6996], ["O", 0.9379, 0.188, 0.595], ["O", 0.1264, 0.6374, 0.9824], ["O", 0.7893, 0.7386, 0.7807], ["O", 0.5255, 0.7796, 0.955], ["Sn", 0.4508, 0.5312, 0.7051], ["O", 0.5331, 0.7866, 0.8035], ["O", 0.4423, 0.4181, 0.8762], ["Sn", 0.0128, 0.2718, 0.5415], ["O", 0.8185, 0.7818, 0.8867], ["O", 0.8789, 0.8242, 0.4718], ["O", 0.9914, 0.0866, 0.5281], ["O", 0.3413, 0.8704, 0.9959], ["O", 0.7276, 0.6114, 0.5414], ["O", 0.3318, 0.895, 0.4421], ["O", 0.7616, 0.406, 0.8955], ["O", 0.8858, 0.1622, 0.8119], ["O", 0.9311, 0.1178, 0.7233], ["O", 0.3817, 0.359, 0.4618], ["Sn", 0.4502, 0.6223, 0.8008], ["Sn", 0.3604, 0.854, 0.9361], ["O", 0.6021, 0.5129, 0.8093], ["Sn", 0.3481, 0.6162, 0.6065], ["O", 0.5596, 0.6328, 0.7428], ["O", 0.9584, 0.8909, 0.7178], ["O", 0.2005, 0.456, 0.8302], ["Sn", 0.6414, 0.782, 0.9054], ["O", 0.6, 0.629, 0.8842], ["O", 0.2319, 0.7557, 0.9117], ["O", 0.9732, 0.6766, 0.5461]]}, "definitions": "The barrier for holes is the channel's valence edge less the insulator's, and that for electrons is the insulator's conduction edge less the channel's. By our own rule, the glass's valence edge passes over one filled level for every 20 anions, which in oxides usually puts it 0.2 to 0.7 eV under the highest, and with nitrogen can put it further. Its conduction edge passes over up to as many empty levels that are spread over fewer than ten atoms.", "notes_on_the_results": {"why_null": "Most of this design's stacks have no gap, so charge can cross their interfaces and pin the line-up. The mean barriers are left null, as are those of each stack with no gap."}, "run_times": ["r²SCAN and HSE06 on the channel's crystal in our DFT code (8 atoms): 44 s on 16 vCPUs (Intel Xeon).", "melt, quench and vibrations of the glass with PET-MAD, 6 runs (111 atoms): 838 to 2,584 s each on 4 vCPUs (AMD EPYC, Intel Xeon).", "r²SCAN relaxation of the glass in our DFT code, 6 runs (111 atoms): 96 to 337 s each on 16 vCPUs (AMD EPYC).", "levels of the glass in our DFT code, once with HSE06 and twice with dielectric-dependent PBE0, 6 runs (111 atoms): 281 to 1,157 s each on 16 vCPUs (AMD EPYC, Intel Xeon).", "melt and quench of the insulator on the channel with PET-MAD, 10 runs (239 atoms): 594 to 1,712 s each on 16 vCPUs (AMD EPYC, Intel Xeon).", "r²SCAN relaxation of the stack in our DFT code, 10 runs (239 atoms): 266 to 668 s each on 16 vCPUs (AMD EPYC, Intel Xeon)."]}